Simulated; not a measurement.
{"formula": "TlInPaBr6", "space_group": "P-31c", "property": "electric field gradients and quadrupole couplings", "method": {"name": "r²SCAN+rVV10", "program": "dft", "known_error": "In our tests on 74 crystals, none a known magnet or with a U, 83 quadrupole couplings lay typically 10% from the measured ones, but small ones can be far off, and in four salts with nearly degenerate d orbitals Fe's Mössbauer splittings were mostly 1.6 to 3 times too large."}, "notes": ["The gradients are for atoms at rest. Vzz is the tensor's principal value of largest size. A coupling is the size of eQVzz/h, for the isotope's tabulated quadrupole moment Q (Stone, IAEA, INDC(NDS)-0833, 2021).", "Spin–orbit coupling is left out, which can move the gradients at and beside Tl, In and Pa. In our tests it moved some heavy elements' by next to nothing, and Bi's in Bi₂Se₃ by over half.", "We haven't compared a gradient at Tl with measurement, so the known error doesn't cover it.", "The gradients are those of the magnetic state, whose order, uneven filling of the orbitals or slight distortion can give a site a gradient or an asymmetry that the structure's symmetry forbids. Where it makes a site's atoms differ, the largest is given. An NQR line leaves out the hyperfine field of that order, which would split it.", "The remaining notes are on the crystal's structure and ground state.", "Few compounds of Pa have been made, so a missing competing phase is likelier than usual.", "A partly filled 5f shell has several states in r²SCAN, and a calculation can end in one that is up to 0.1 eV per atom above the lowest, with another gap and another ranking of the magnetic orders.", "r²SCAN puts the filled 5f levels of protactinium too high and the empty ones too low, so the real gap may be much wider than r²SCAN's, as it was by 1.5 to 2 eV in our tests of three dioxides.", "With spin–orbit coupling a gap in r²SCAN+rVV10 is usually too narrow, so it needn't be nearer the real one than the gap without.", "r²SCAN+rVV10 can choose the wrong magnetic order, or give one to a crystal that really has none."], "caution": "The crystal's structure or ground state is in some doubt; see the notes after the results.", "structure": {"cell": {"a": 8.001, "c": 12.547}, "sites": [["Tl", "2b", 0, 0, 0], ["In", "2c", "1/3", "2/3", 0.25], ["Pa", "2d", "2/3", "1/3", 0.25], ["Br", "12i", 0.0412, 0.3804, 0.6236]], "relaxed_in": "r²SCAN+rVV10", "starting_structure": "a calculated one from the Alexandria database"}, "values": {"sites": {"Tl": {"Vzz_1e21_V_per_m2": 5.08, "asymmetry": 0.0}, "In": {"Vzz_1e21_V_per_m2": 1.72, "asymmetry": 0.0, "isotope": "115In", "quadrupole_coupling_size_MHz": 32.2, "highest_NQR_line_MHz": 5.36}, "Pa": {"Vzz_1e21_V_per_m2": null}, "Br": {"Vzz_1e21_V_per_m2": -8.29, "asymmetry": 0.62, "Vzz_axis": "at 82° to its shortest bond (to Pa)", "isotope": "79Br", "quadrupole_coupling_size_MHz": 61.9, "highest_NQR_line_MHz": 32.9}}}, "ground_state": {"method": "r²SCAN+rVV10", "program": "dft", "energy_above_hull_meV_per_atom": 44, "magnetic_order": "ferromagnetic", "kind_of_order_is_decided_in_this_method": false}, "notes_on_the_results": {"notes": ["In 10²¹ V/m², Vzz comes out as +4.84 (asymmetry 0.00) at Pa. That isn't given as a value, since the f shell may be partly filled, and this calculation can't be relied on for which of its orbitals are filled.", "By Löwdin's projections, Br's p orbital along the axis of Vzz holds 1.84 electrons, and the two across it 1.73 each on average. These counts move charge from anions to cations, so they compare only between sites with like neighbours, and to about 0.03 electron. In our tests an imbalance of under 0.2 electron followed the gradient poorly.", "The remaining notes are on the crystal's structure and ground state.", "The ground state's moments on protactinium are the spins alone, without the orbital moments that spin–orbit coupling brings. The real moments on protactinium, and their order, may be quite different, or they may vanish.", "The magnetic order is undecided, since the lowest states are too close to rank with confidence. The spins lie 7.8 Å or more apart and hardly couple, so they would be paramagnetic at all but the lowest temperatures."]}, "run_times": {"this_property": ["r²SCAN+rVV10 single point with electric field gradients (18 atoms, 75 k-points, spin-polarised): 40 s on 16 vCPUs (Intel Xeon).", "r²SCAN+rVV10 single point (18 atoms, 75 k-points, spin-polarised): 24 s on 16 vCPUs (AMD EPYC).", "Together these used 17 vCPU-minutes."]}}